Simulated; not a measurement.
{"formula": "ThPtAl", "space_group": "P-62m", "property": "plasma frequency and Fermi velocity", "method": {"name": "r²SCAN", "program": "The DFT code and BoltzTraP2 26.3.1", "known_error": "In our tests on 28 metals, its plasma frequencies missed the measured ones by 13% in the median and were mostly too high, most of all in the magnets Fe and FeSn, at 1.7 and 2.6 times the measured."}, "notes": ["BoltzTraP2 interpolated the bands from 252 irreducible k-points. The sums over the Fermi surface are at 300 K, without spin–orbit coupling. The plasma frequency is Drude's, unscreened. All electrons are taken to have one mean free path λ, which isn't calculated. Correlations that make electrons heavier are left out."], "caution": "The crystal's structure or ground state is in some doubt; see the notes after the results.", "values": {"plasma_frequency_eV": 2.72, "rms_fermi_velocity_1e5_m_per_s": 4.34, "resistivity_times_mean_free_path_1e-16_ohm_m2": 34.6, "lowest_plasma_frequency_eV": 2.32, "highest_plasma_frequency_eV": 3.38, "resistivity_times_mean_free_path_along_best_axis_1e-16_ohm_m2": 23.6, "resistivity_times_mean_free_path_along_worst_axis_1e-16_ohm_m2": 45.0}, "structure": {"cell": {"a": 7.296, "c": 4.172}, "sites": [["Th", "3f", 0.4209, 0, 0], ["Pt", "1a", 0, 0, 0], ["Pt", "2d", "1/3", "2/3", 0.5], ["Al", "3g", 0.7696, 0, 0.5]], "relaxed_in": "r²SCAN", "starting_structure": "a calculated one from the Materials Project"}, "ground_state": {"method": "r²SCAN", "program": "dft", "energy_above_hull_meV_per_atom": 0, "magnetic_order": "none"}, "notes_on_the_results": {"notes": ["The plasma frequency is 2.32 eV in the ab plane and 3.38 along c, with a root mean square of 2.72. On their own k-mesh, these sums have 0.32 states per eV and atom at the Fermi level.", "The resistivity times λ is 45.0 × 10⁻¹⁶ Ω m² in the ab plane and 23.6 along c, with a harmonic mean of 34.6.", "The remaining notes are on the crystal's structure and ground state.", "Learned potentials relaxed some other structures of this formula and put them higher, and DFT didn't calculate them, so one may still be lower.", "Spin–orbit coupling takes the ground state's density of states at the Fermi level from 0.33 to 0.26 per eV per atom."]}, "run_times": {"this_property": ["r²SCAN single point with band energies (9 atoms, 360 k-points, bands at 48 k-points): 47 s on 4 vCPUs (Intel Xeon).", "r²SCAN single point with band energies, 4 runs (9 atoms, 360 k-points): from 14 s (bands at 108 k-points) to 32 s (bands at 252 k-points) on 16 vCPUs (AMD EPYC), summing to 83 s.", "BoltzTraP2, band interpolation and Boltzmann transport, 3 runs (9 atoms, 5 bands): from 3 s (48 irreducible k-points) to 4 s (252 irreducible k-points) on 4 vCPUs (Intel Xeon), summing to 10 s.", "Together these used 26 vCPU-minutes."]}}